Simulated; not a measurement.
{"formula": "C4H16CaCl2N8O4", "space_group": "P2_1/c", "property": "band gap", "method": {"name": "HSE06, without phonons or spin–orbit coupling, but for the values that name the coupling", "program": "dft", "known_error": "In our tests on crystals of molecules or rare-gas atoms, HSE06's gap was 2 to 4.6 eV narrower than our G₀W₀'s and 3.8 narrower than one measured band gap, though 0.3 above one edge of absorption."}, "notes": ["HSE06's band edges were sought on its k-mesh, at points where the ground state's bands lie at or near their edges, and where its own levels pointed to a narrower gap. So a place that symmetry doesn't fix is usually taken from those bands, and is only rough.", "Coordinates of k are in the reciprocal axes of the conventional cell."], "values": {"band_gap_eV": 6.87, "gap_type": "indirect", "valence_top_at": "near k = (0.49, 0.28, 0)", "conduction_bottom_at": "Γ", "least_direct_gap_eV": 6.94, "least_direct_gap_at": "Γ", "band_gap_with_spin_orbit_eV": 6.87}, "structure": {"cell": {"a": 8.063, "b": 12.453, "c": 7.56, "beta": 113.24}, "sites": [["Ca", "2a", 0, 0, 0], ["C", "4e", 0.1238, 0.0995, 0.6598], ["C", "4e", 0.297, 0.6981, 0.5032], ["O", "4e", 0.0458, 0.1054, 0.775], ["O", "4e", 0.1523, 0.6438, 0.4393], ["N", "4e", 0.123, 0.1836, 0.5484], ["N", "4e", 0.2149, 0.0113, 0.6493], ["N", "4e", 0.2972, 0.6985, 0.9556], ["N", "4e", 0.4545, 0.6529, 0.6157], ["H", "4e", 0.0481, 0.2485, 0.5501], ["H", "4e", 0.1674, 0.1751, 0.4412], ["H", "4e", 0.1803, 0.6657, 0.8609], ["H", "4e", 0.2074, 0.5541, 0.2248], ["H", "4e", 0.2681, 0.0063, 0.5485], ["H", "4e", 0.4125, 0.6548, 0.0062], ["H", "4e", 0.4511, 0.5787, 0.6687], ["H", "4e", 0.4356, 0.1993, 0.8177], ["Cl", "4e", 0.3189, 0.0718, 0.2802]], "relaxed_in": "r²SCAN+rVV10", "starting_structure": "a calculated one from the Materials Project"}, "ground_state": {"method": "r²SCAN+rVV10", "program": "dft", "energy_above_hull_meV_per_atom": 11, "band_gap_eV": 5.8, "magnetic_order": "none"}, "notes_on_the_results": {"notes": ["Spin–orbit coupling doesn't change the gap in r²SCAN on this structure, and so is taken not to change HSE06's."]}, "run_times": {"this_property": ["HSE06 single point with band energies (70 atoms, 10 k-points, bands at 7 k-points): 29 s on 32 vCPUs (AMD EPYC).", "r²SCAN single point, 2 runs (70 atoms): 10 s (20 k-points) and 17 s (60 k-points) on 16 vCPUs (AMD EPYC).", "r²SCAN single point with band energies, 3 runs (70 atoms, 20 k-points): from 13 s (bands at 23 k-points) to 28 s (bands at 69 k-points) on 16 vCPUs (AMD EPYC), summing to 55 s.", "r²SCAN+SOC single point with band energies (70 atoms, 20 k-points, with a search for the band edges over many further k-points): 48 s on 16 vCPUs (AMD EPYC).", "Together these used 50 vCPU-minutes.", "Of these, the runs added for a study of the band edges with spin–orbit coupling (methods run: r²SCAN, r²SCAN+SOC) used 35 vCPU-minutes.", "A calculation may also rest on runs that weren't added for it."]}}